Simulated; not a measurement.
{"formula": "BaPd2Bi2", "space_group": "I4/mmm", "property": "relaxed structure and formation energy", "method": {"name": "r²SCAN+rVV10", "program": "dft"}, "notes": ["A learned potential took the relaxation's first steps, and DFT finished it. No distortion of lower symmetry was looked for, except any that an order of spins or orbitals brings, so the crystal may be unstable against one.", "The values with spin–orbit coupling rest on a further run, with no atom moved. All the others leave it out. In our tests on four compounds of Pb, formation energies lay 0.12 eV per atom below measured enthalpies on average without the coupling, and 0.03 below with it.", "The hull is built from a list of measured and predicted phases of these elements, in the same method. Most of those were relaxed by a learned potential and then loosely by DFT, which in a few left the potential's cell as it was.", "In our tests the cohesive energies of 22 transition metals missed by 0.4 eV per atom on average, and a compound carries its elements' errors in proportion.", "Without spin–orbit coupling, which lowers free atoms of Tl, Pb, Bi and Po, the cohesive energy is too high.", "The states at the Fermi level are averaged over about 0.1 eV.", "The formation energy is relative to bcc Ba, fcc Pd (ferromagnetic in r²SCAN+rVV10, unlike the real metal; the moments lower that metal by about 10 meV per Pd atom) and rhombohedral Bi."], "structure": {"cell": {"a": 4.853, "c": 11.356}, "sites": [["Ba", "2a", 0, 0, 0], ["Pd", "4d", 0, 0.5, 0.25], ["Bi", "4e", 0, 0, 0.3622]], "relaxed_in": "r²SCAN+rVV10", "before_relaxation": {"source": "a calculated one from the Alexandria database", "space_group": "I4/mmm", "cell": {"a": 4.94, "c": 11.466}, "sites": [["Ba", "2a", 0, 0, 0], ["Pd", "4d", 0, 0.5, 0.25], ["Bi", "4e", 0, 0, 0.3611]]}}, "values": {"formation_energy_eV_per_atom": -0.666, "energy_above_hull_meV_per_atom": 40, "cohesive_energy_eV_per_atom": 3.91, "band_gap_eV": 0.0, "states_at_fermi_level_per_eV_per_atom": 0.39, "unenhanced_sommerfeld_coefficient_mJ_per_K2_per_mol_of_atoms": 0.91, "density_g_per_cm3": 9.54, "volume_Å3_per_atom": 26.75, "magnetic_order": "none", "formation_energy_with_spin_orbit_eV_per_atom": -0.631, "band_gap_with_spin_orbit_eV": 0.0, "states_at_fermi_level_with_spin_orbit_per_eV_per_atom": 0.41, "dimensions_of_bonding": 3, "is_polar": false, "nearest_neighbours_Å": {"Pd–Bi": 2.74, "Ba–Pd": 3.73}, "neighbours": {"Ba": "8 Pd at 3.73 Å and 8 Bi at 3.77 Å [2 more Bi at 4.11 Å]", "Pd": "4 Bi at 2.74 Å, 4 Pd at 3.43 Å and 4 Ba at 3.73 Å", "Bi": "4 Pd at 2.74 Å, 1 Bi at 3.13 Å and 4 Ba at 3.77 Å [1 more Ba at 4.11 Å]"}, "lowest_mixture_of_other_formulas": [{"formula": "BaPdBi2", "space_group": "Cmcm", "share_of_atoms": 0.4, "formation_energy_eV_per_atom": -0.762, "structure_is_by_analogy": true}, {"formula": "Ba3Pd4Bi4", "space_group": "Immm", "share_of_atoms": 0.367, "formation_energy_eV_per_atom": -0.769, "structure_is_from": "Alexandria"}, {"formula": "Pd5Bi2", "space_group": "C2/m", "share_of_atoms": 0.233, "formation_energy_eV_per_atom": -0.272, "structure_is_from": "the Materials Project"}], "energy_above_that_mixture_meV_per_atom": -16}, "notes_on_the_results": {"notes": ["The crystal lies 40 meV per atom above another structure of this formula, one from the Materials Project in space group P2_1/m. That structure has a formation energy of −0.706 eV per atom and 26.0 Å³ per atom, and is listed with 10 atoms in its primitive cell. On its own mesh of k-points, that structure's gap is zero in r²SCAN+rVV10. The Materials Project or the COD lists a sample in that space group.", "No lower state came from starting with parallel spins."], "on_the_method": {"known_error": "On compounds with a large volume per atom in our tests, it missed measured formation enthalpies by 0.06 eV per atom and volumes by 1.7% on average. Its competing phases and elements may have used any of our builds. Put on one zero, their energies agreed within 0.13 meV per atom in nine of ten, but about one magnetic run in fifty ended in another state."}}, "run_times": {"relaxation_and_ground_state": ["The learned potential PET-MAD, first guess at the structure, which DFT may not use (5 atoms): 12 s on 4 vCPUs (AMD EPYC).", "r²SCAN+rVV10 single point, 5 runs (5 atoms): from 6 s (243 k-points, light settings) to 17 s (600 k-points) on 4 vCPUs (Intel Xeon), summing to 54 s.", "r²SCAN+rVV10 relaxation (5 atoms, 288 k-points, 5 steps): 15 s on 4 vCPUs (Intel Xeon).", "r²SCAN+rVV10 single point with band energies (5 atoms, 400 k-points, bands at 153 k-points): 14 s on 4 vCPUs (Intel Xeon).", "r²SCAN+rVV10 single point with density of states (5 atoms, 147 k-points, 1,176-point k-mesh for the density of states): 14 s on 4 vCPUs (Intel Xeon).", "r²SCAN+rVV10+SOC single point with density of states (5 atoms, 147 k-points, 1,176-point k-mesh for the density of states): 12 s on 16 vCPUs (AMD EPYC).", "Together these used 10 vCPU-minutes."]}}